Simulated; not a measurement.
{"formula": "YbPt3Ga2", "space_group": "P6/mmm", "property": "optical response and colour of a metal", "method": {"name": "r²SCAN", "program": "dft", "known_error": "In our tests on 21 metals, its reflectance near 633 nm missed the measured one by 4 percentage points in the median, but by 19 to 28 in copper, TiN and AuAl₂, and in an earlier test by 38 in VN."}, "notes": ["The spectrum is that of independent particles, without local fields or spin–orbit coupling. The free electrons' damping isn't calculated, but taken as 0.1 eV. The transitions between bands are smeared by 0.1 eV, and their lifetimes, which would smooth peaks and dips, are left out.", "Correlation, which makes the electrons of a narrow f band heavier, is left out, so the real plasma energies are probably lower. r²SCAN misplaces the f levels of Yb, so the transitions from or to them are unreliable.", "The lowest plasmon is taken as the first energy at which ε₁ rises through zero with an ε₂ under 2, or under 5 if that zero is sharp. The strongest peak of energy loss can lie far higher. Over 8 eV ε₁ often grazes zero, so the plasmon can be many eV wide, and another zero could have counted. Its energy hasn't been tested against measurement.", "The remaining notes are on the crystal's structure and ground state.", "r²SCAN binds trivalent Yb too weakly, by about 0.6 eV for each Yb atom beyond its usual error, and divalent YbCl₂ by 0.4, in our tests against measurement. It also puts Yb's filled 4f levels too high, which narrows the gap of a compound of divalent Yb or closes it."], "values": {"unscreened_plasma_energy_of_free_electrons_eV": 4.22, "least_unscreened_plasma_energy_over_polarisations_eV": 2.51, "polarisation_of_plasmon_and_onset": "along c", "lowest_plasmon_eV": 14.06, "interband_onset_eV": null, "reflectance_percent": {"450 nm": 66, "550 nm": 61, "633 nm": 63, "650 nm": 64}, "permittivity_at_633_nm": {"ε1": -7.6, "ε2": 12}, "dip_in_reflectance": {"wavelength_nm": 550, "reflectance_percent": 61}, "interband_ε2": {"0.5 eV": 167, "0.75 eV": 52, "1 eV": 37, "1.25 eV": 26, "1.5 eV": 18, "2 eV": 12, "3 eV": 6.1, "5 eV": 5.4}, "plasmonic_quality_−ε1/ε2_at_633_nm": 0.61, "colour_CIELAB": {"L*": 83, "a*": 1, "b*": -2, "C*": 3}, "sunlight_absorbed_by_an_opaque_piece_percent": 34, "daylight_through_a_10_nm_film_percent": 28, "width_of_hyperbolic_range_eV": 0.0, "absorption_of_a_small_sphere_in_water_um2_per_um3": {"400 to 700 nm": 20, "700 to 1350 nm": 4.7}, "mean_interband_ε2_from_800_to_2500_nm": 47}, "structure": {"cell": {"a": 5.553, "c": 3.966}, "sites": [["Yb", "1a", 0, 0, 0], ["Pt", "3g", 0.5, 0, 0.5], ["Ga", "2c", "1/3", "2/3", 0]], "relaxed_in": "r²SCAN", "starting_structure": "a calculated one from the Open Quantum Materials Database"}, "ground_state": {"method": "r²SCAN", "program": "dft", "energy_above_hull_meV_per_atom": 3, "magnetic_order": "none"}, "notes_on_the_results": {"notes": ["A reflectance is a flat surface's at normal incidence, and the colour is that of its mirror reflection in daylight. They and ε are means over polarisations. The film is free-standing, and the sunlight is AM1.5G. The sphere is far smaller than the wavelength, and a value for a range is a mean over photon energy. The dip is the lowest clear local minimum from 390 to 750 nm, and its place is only rough.", "The crystal is so anisotropic that the film is calculated from the whole tensor of ε, and not from its mean. The film's value is the daylight that passes through flat grains which are much wider than the wavelength, averaged over all their orientations, for unpolarised light that falls face on. A single crystal 10 nm thick would pass 24 to 32%, depending on its orientation. A film whose grains are far smaller than its thickness would pass 29%, by Bruggeman's effective medium. We haven't tested either model of the grains against a measured film, and grains of a size between them can give a value outside both.", "The free electrons' plasma energy is 4.22 eV (2.5 across c and 6.4 along c). The plasmon is given for light polarised along c, where the crystal conducts best. That polarisation's ε₁ first rises through zero at 4.27 eV, but with an ε₂ of 4.4 that is too damped to count as a plasmon. With such a loss a zero counts only if its width is under a fifth of its energy, and this one's width is 1.23 eV. The lowest zero that is sharp, or has little loss, is the plasmon at 14.06 eV.", "Up to 8 eV, the mean ε₂ of the transitions between bands has a local peak of 7.5 at 6.0 eV. For light polarised along c, the ε₂ of the transitions between bands is already over 1 at 0.3 eV, the lowest energy that is looked at, so no onset is given. A clear window, in which it stays under 1 just above the plasmon, is looked for only where the plasmon lies under 5 eV.", "At 633 nm, by axis, ε is 0.75 + 16i across c and −24 + 5.5i along c. Depending on the polarisation, it reflects 49% across c and 92% along c, a contrast of 43 points.", "Between 0.5 and 5 eV, a small sphere of it in water absorbs with its most prominent peak at 4.96 eV, where its cross-section for each volume is 57 μm² per μm³ and ε is −0.54 + 5.1i for the polarisation that absorbs most. The sphere's plasmon needs ε₁ near −3.5 and a small ε₂.", "From 6.07 eV to 7.11 eV, ε₁ is negative for one polarisation and positive for another, and that is the widest of several such stretches. But to count as hyperbolic it has to be larger in size than ε₂ in both, and no such range is 0.05 eV wide. Within that stretch it comes nearest at 6.72 eV, where ε is 0.79 + 6.2i across c and −0.70 + 5.6i along c."]}, "run_times": {"this_property": ["r²SCAN single point with independent-particle optics (6 atoms, 704 k-points, 106 bands, k·p interpolation between the k-points): 3.8 min on 4 vCPUs (Intel Xeon)."]}}